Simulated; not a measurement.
{"formula": "Ca3WO6", "space_group": "R-3", "property": "point defect", "of": {"defect": "Nb on W's site", "site": ["W", "3b", 0, 0, 0.5]}, "method": {"name": "r²SCAN supercell at one k-point, searched from several starting structures in PBEsol, relaxed in VASP, given its energies by single points in our DFT code, corrected for its size, and set against HSE06's band edges", "program": "VASP 6.6.1 for the supercells' structures, with our DFT code for their energies, our DFT code for the band edges and the permittivity, and pydefect 0.10.1 for the correction", "known_error": "Twenty-four acceptors' levels were 0.26 eV from measured ones on average, and mostly too deep, and localised holes were up to 0.8 eV too deep; formation energies were 0.5 eV off for Schottky and Frenkel pairs, nearly all in halides, and a like calculation of neutral oxygen vacancies was 0.8 eV off. All those tests but the oxygen vacancies' had VASP's energies for the supercells, and not our DFT code's. The cells weren't relaxed again in our DFT code, which would usually change the energies only slightly. A capture's relaxation and emission peak are more sensitive to that."}, "notes": ["Where Nb has a partly filled d or f shell, its levels are less sure, since r²SCAN misplaces such a shell.", "This Nb has no valence electron left to give once the defect's charge is −1, so at +1 the further holes are on the host's atoms. Only the nearest neighbours are listed, so longer bonds may be left out. In such a compound of W, HSE06's gap may be too wide as well as too narrow, and the levels' depths err with it. The edges' error also passes into the formation energies of charged states, and of those with a shallow or localised carrier.", "The remaining notes are on the crystal's structure and ground state.", "In a wide-gap oxide of Ti, V, Nb, Ta, Mo or W, the gap in r²SCAN is typically 0 to 15% below the measured edge of absorption, by our tests."], "structure": {"cell": {"a": 9.358, "c": 10.968}, "sites": [["Ca", "18f", 0.0415, 0.2697, 0.2057], ["W", "3a", 0, 0, 0], ["W", "3b", 0, 0, 0.5], ["O", "18f", 0.0261, 0.1773, 0.896], ["O", "18f", 0.0275, 0.1852, 0.4039]], "relaxed_in": "r²SCAN", "starting_structure": "a calculated one from the Alexandria database"}, "values": {"host_band_gap_eV": 4.88, "stable_charges": null, "transition_levels": [{"charges": "+1/0", "above_valence_band_eV": null, "below_conduction_band_eV": null}, {"charges": "0/-1", "above_valence_band_eV": null, "below_conduction_band_eV": null}], "formation_energy_with_fermi_level_at_valence_band_top_eV": {"+1": null, "0": 1.05, "-1": 2.55}, "formation_energy_with_fermi_level_in_mid_gap_eV": 0.12, "growth_for_these_energies": {"favours_the_defect": "most", "chemical_potentials_from_elements_at_0_K_eV": {"Nb": -8.7, "W": -8.06}, "in_equilibrium_with": ["O₂ gas at 1000 K and 1 bar", "solid CaO from the Materials Project", "solid Ca₄Nb₂O₉ from the Materials Project"]}, "unpaired_electrons": {"+1": null, "0": 1, "-1": 0}, "capture_of_a_carrier": {"charge_before": 0, "captures": "electron", "zero_phonon_line_eV": 3.37, "relaxation_energy_eV": 1.35, "mean_phonon_energy_meV": 54, "huang_rhys_factor": 25.1, "classical_barrier_to_nonradiative_capture_eV": 0.76, "emission_peak_if_radiative_eV": 2.02, "emission_width_at_300_K_eV": 0.72}}, "ground_state": {"method": "r²SCAN", "program": "our DFT code", "energy_above_hull_meV_per_atom": 0, "magnetic_order": "none"}, "notes_on_the_results": {"notes": ["Charges from +3 to −1 were calculated, in a supercell of 80 atoms whose images lie 11.0 Å apart. There, at one mean-value k-point, away from Γ, VASP relaxed 15 defect structures with PBEsol, and then, with r²SCAN, the best at each charge that the defect held. A relaxation stops, often at its first step in the second functional, once it is predicted to gain under 4 meV more in the first or 8 meV in the second, and that gain is counted. One that runs out of steps may have up to 50 meV left. The size correction (after Kumagai and Oba) uses a static permittivity of 12.3 to 14.2 by axis. Of two sites it is on the one that is lowest at a charge of −1, by 0.07 eV in PBEsol. Its other charges were started only there, and on another site its levels may differ.", "Aligned by the mean electrostatic potential, HSE06's valence-band top lies 0.71 eV below r²SCAN's, and its conduction-band bottom 0.45 eV above r²SCAN's, whose gap is 3.71 eV with the supercell's settings. These values leave out spin–orbit coupling, which narrows the ground state's gap by 0.07 eV. Unless it is said below, a deep level stays put while those edges move, so its depth changes by that edge's shift.", "The formation energies and levels are from single points in our DFT code with r²SCAN, at the same k-point, on the structures that VASP relaxed: the perfect cell's and the defect's at charges of +2, +1, 0 and −1, and also as the trapped hole distorts it. The elements' energies are our DFT code's too, as the chemical potentials are. The structures, the spins, the orbitals that decide which states count and the relaxation that follows a capture are VASP's. So are r²SCAN's own gap and band edges above, and the energy by which the perfect crystal traps a carrier, which therefore compares only roughly with the energies here.", "The level (+1/0) isn't settled, since if the localised hole comes out too deep, it comes out too near the valence band. At the level (0/−1) the hole is localised on a pair of O that were 2.74 Å apart. Its energy is taken from the orbital that it empties, in the distorted cell with that orbital filled, since r²SCAN would spread it out, and moves with the valence-band top from r²SCAN to HSE06.", "At a charge of −1, it has 6 O at 2.02 Å, where W had 6 O at 1.93 Å. At a charge of +1, it has 6 O at 1.89 to 2.18 Å, where W had 6 O at 1.93 Å, and lies 0.3 Å off the site, and two O have formed a bond of 1.53 Å. At a charge of 0 the defect has the localised hole. It is shared by two O, which close from 2.74 to 2.43 Å and hold 45% and 42% of its orbital.", "At a charge of 0 the defect can capture an electron from the conduction-band bottom, which frees 3.37 eV. The atoms then move, by 2.8 amu^½ Å in mass-weighted distance, and give 1.35 eV to phonons, so the emission peaks at 2.02 eV. Of that relaxation, 0.36 eV is the correction for the cell's size, mostly for the ions' polarisation beyond it. The motion and its forces are only those within the cell. By the forces that set off that motion, the phonons' mean energy is 54 meV, and so the Huang–Rhys factor is 25. That makes the band 0.63 eV wide at half its height in the cold, and 0.72 eV at 300 K. The two states' parabolas cross 0.76 eV up, which is the classical barrier to capture without light. Any error in HSE06's gap passes into these energies. Stiff modes rule the phonons' mean energy, so the Huang–Rhys factor is a lower bound. This isn't the light of a transition within Nb's own d or f shells, which wasn't calculated. The electron is taken from its band's edge, though by this method it first traps itself in this crystal, by 0.63 eV, which would lower the zero-phonon line by as much. In our tests in GaN, this method's emission peaks were 0.15 to 0.9 eV too low.", "By this method a hole also traps itself in the perfect crystal, by 0.87 eV, so no more than the rest of its depth binds it to the defect.", "O₂ is taken as no richer than at 1000 K and 1 bar, and all else is at 0 K. With the Fermi level less than 2.32 eV below the conduction-band bottom its energy is below zero, so it would form until it had pushed the Fermi level back.", "With two or more holes, this defect may have a lower structure than the search found, since two O atoms can then bond, and not every pair was tried. So the values that this is likeliest to change aren't given, and the others are for the structures that were found."]}, "run_times": {"this_property": ["Our DFT code, r²SCAN single point (20 atoms, 54 k-points): 12 s on 4 vCPUs (AMD EPYC).", "Our DFT code, HSE06 single point with band energies (20 atoms, 3×3×3 k-mesh, bands at 2 k-points): 48 s on 16 vCPUs (AMD EPYC).", "Our DFT code, r²SCAN single point with band energies (20 atoms, 81 k-points, bands at 4 k-points): 12 s on 4 vCPUs (AMD EPYC).", "Our DFT code, r²SCAN DFPT Γ-point phonons, permittivity and Born charges with their ground state (20 atoms, 54 k-points, further k-points of its own for the field's response): 42 s on 16 vCPUs (AMD EPYC).", "pydefect, finite-size charge corrections, 23 runs: 2 to 4 s each on 4 vCPUs (Intel Xeon), summing to 52 s.", "Our DFT code, r²SCAN single point, 6 runs (80 atoms, 1 k-point): from 22 s (charged cell) to 66 s (spin-polarised) on 4 vCPUs (Intel Xeon), summing to 4.3 min.", "Our DFT code, r²SCAN single point with band energies (20 atoms, 81 k-points, bands at 14 k-points): 21 s on 4 vCPUs (Intel Xeon).", "Its runs, timed or not, include those on the perfect crystal, and any on an element, but not those behind its hull of competing phases."]}}